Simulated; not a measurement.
{"formula": "V6O5F19", "space_group": "Cm", "property": "a calculation that gave no result", "of": {"calculation": "a switching path"}, "method": {"name": "a switching path, for the crystal as relaxed in r²SCAN+U+rVV10 (U = 1 eV on V)", "program": "The DFT code for the ground state"}, "notes": ["The remaining notes are on the crystal's structure and ground state.", "In our tests on five chlorides and bromides, the gap in r²SCAN with a U was up to 1.5 eV too narrow. We have tested no fluoride, whose gap may be several eV too narrow.", "r²SCAN+U+rVV10 can choose the wrong magnetic order, or give one to a crystal that really has none.", "A U can give moments to a compound with one d electron that really has none, as it does the metal SrVO₃, and VO₂, whose ions really pair."], "caution": "Some of these results are doubtful; see the notes after them.", "structure": {"cell": {"a": 5.469, "b": 23.8, "c": 5.479, "beta": 91.06}, "sites": [["V", "2a", 0, 0, 0], ["V", "2a", 0.4745, 0, 0.5254], ["V", "4b", 0.0445, 0.1667, 0.544], ["V", "4b", 0.4935, 0.1667, 0.0471], ["O", "2a", 0.269, 0, 0.7275], ["O", "4b", 0.2508, 0.1664, 0.7552], ["O", "4b", 0.2924, 0.1665, 0.2548], ["F", "2a", 0.2608, 0, 0.2423], ["F", "2a", 0.751, 0, 0.7349], ["F", "2a", 0.7695, 0, 0.2287], ["F", "4b", 0.0175, 0.2631, 0.962], ["F", "4b", 0.0215, 0.4035, 0.964], ["F", "4b", 0.0228, 0.072, 0.9634], ["F", "4b", 0.0236, 0.0964, 0.4597], ["F", "4b", 0.0238, 0.4292, 0.4678], ["F", "4b", 0.028, 0.2371, 0.4603], ["F", "4b", 0.2729, 0.3328, 0.2145], ["F", "4b", 0.2729, 0.333, 0.7098]], "relaxed_in": "r²SCAN+U+rVV10 (U = 1 eV on V)", "starting_structure": "a calculated one from the Materials Project"}, "ground_state": {"method": "r²SCAN+U+rVV10", "program": "dft", "energy_above_hull_meV_per_atom": 2, "magnetic_order": "antiferromagnetic"}, "notes_on_the_results": {"notes": ["Those differ slightly, which adds to the error of any difference between the runs, and can by itself fail a check.", "The polarisation would be the change from a reference, a non-polar structure halfway to the reversed crystal, and each one that DFT was given couldn't be relaxed, or changed too far as it relaxed. The search found only far references, which take a large shear, or a shift of over 1.2 Å for some atom or 0.56 Å as a root mean square. A real crystal may well not switch by so long a route.", "The remaining notes are on the crystal's structure and ground state.", "The crystal's relaxation began in space group P1 with 30 atoms in the primitive cell, and ended within 0.03 Å of the higher symmetry of space group Cm."]}, "run_times": {"this_calculation": ["The learned potential PET-OMat, screening of polarisation-switching paths (60 atoms, 2 paths): 1.7 min on 4 vCPUs (AMD EPYC).", "r²SCAN+U+rVV10 relaxation, with its SCF unconverged (60 atoms, 18 k-points, spin-polarised): 8.9 min on 16 vCPUs (AMD EPYC).", "r²SCAN+U+rVV10 relaxation, stopped by an error (60 atoms, 18 k-points, spin-polarised, 30 steps): 2.6 h on 32 vCPUs (AMD EPYC).", "r²SCAN+U+rVV10 relaxation, 9 runs (60 atoms, spin-polarised): from 54 s (12 k-points, 2 steps) to 5.8 min (12 k-points, 26 steps) on 16 vCPUs (AMD EPYC), summing to 22 min.", "r²SCAN+U+rVV10 relaxation, unconverged, 3 runs (60 atoms, 18 k-points, spin-polarised, 30 steps): 12 to 19 min each on 16 vCPUs (AMD EPYC), summing to 44 min.", "r²SCAN+U+rVV10 relaxation, 2 runs (60 atoms, spin-polarised, 2 steps): 5.6 min (32 k-points) and 9.4 min (60 k-points) on 16 vCPUs (AMD EPYC).", "Together these used 106 vCPU-hours."]}}